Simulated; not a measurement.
{"formula": "CeIr2P2", "space_group": "P4/nmm", "property": "plasma frequency and Fermi velocity", "method": {"name": "r²SCAN", "program": "The DFT code and BoltzTraP2 26.3.1", "known_error": "In our tests on 28 metals, its plasma frequencies missed the measured ones by 13% in the median and were mostly too high, most of all in the magnets Fe and FeSn, at 1.7 and 2.6 times the measured."}, "notes": ["BoltzTraP2 interpolated the bands from 14182 irreducible k-points. The sums over the Fermi surface are at 300 K, without spin–orbit coupling. The plasma frequency is Drude's, unscreened. All electrons are taken to have one mean free path λ, which isn't calculated. Correlations that make electrons heavier are left out.", "These are the figures of the magnetic order that is given, and can change much with that order.", "Where Ce's 4f states lie at the Fermi level, their correlation can make the real velocity and plasma frequency far lower.", "The remaining notes are on the crystal's structure and ground state.", "r²SCAN leaves the 4f electron of trivalent Ce at the Fermi level, which can make an insulator a metal. A partly filled 4f shell has several states in r²SCAN, and a calculation can end in one that is up to 0.1 eV per atom above the lowest.", "r²SCAN can give a metal moments that are too large, or that the real one lacks, and can choose the wrong order."], "values": {"plasma_frequency_eV": 1.95, "rms_fermi_velocity_1e5_m_per_s": 2.06, "resistivity_times_mean_free_path_1e-16_ohm_m2": 35.5, "lowest_plasma_frequency_eV": 1.59, "highest_plasma_frequency_eV": 2.52, "resistivity_times_mean_free_path_along_best_axis_1e-16_ohm_m2": 23.5, "resistivity_times_mean_free_path_along_worst_axis_1e-16_ohm_m2": 47.6}, "structure": {"origin_choice": 2, "cell": {"a": 4.164, "c": 9.533}, "sites": [["Ce", "2c", 0.25, 0.25, 0.258], ["Ir", "2a", 0.75, 0.25, 0], ["Ir", "2c", 0.25, 0.25, 0.6126], ["P", "2b", 0.75, 0.25, 0.5], ["P", "2c", 0.25, 0.25, 0.8601]], "relaxed_in": "r²SCAN", "starting_structure": "a calculated one from the Materials Project"}, "ground_state": {"method": "r²SCAN", "program": "dft", "energy_above_hull_meV_per_atom": 11, "magnetic_order": "antiferromagnetic"}, "notes_on_the_results": {"notes": ["The plasma frequency is 1.59 eV in the ab plane and 2.52 along c, with a root mean square of 1.95. On their own k-mesh, these sums have 0.57 states per eV and atom at the Fermi level.", "The resistivity times λ is 47.6 × 10⁻¹⁶ Ω m² in the ab plane and 23.5 along c, with a harmonic mean of 35.5.", "The remaining notes are on the crystal's structure and ground state.", "By an estimate, a mixture with Ce₄Ir₈P₇ (structure by analogy, space group P2_1/m), which is not calculated here, lies about 53 meV per atom below the lowest calculated mixture of competing phases, and the energy above the hull is measured from there. Such an estimate is often off by about 5 meV per atom. The estimate rests on a stored DFT result in the DFT code's r²SCAN."]}, "run_times": {"this_property": ["r²SCAN single point with band energies, 57 runs (20 atoms, 294 k-points, spin-polarised): from 2.9 min (bands at 50 k-points) to 11 min (bands at 473 k-points) on 16 vCPUs, summing to 5.3 h.", "BoltzTraP2, band interpolation and Boltzmann transport, 5 runs (20 atoms): from 5 s (24 bands, 50 irreducible k-points) to 26 s (24 bands, 1,980 irreducible k-points) on 4 vCPUs (Intel Xeon), summing to 48 s.", "BoltzTraP2, band interpolation and Boltzmann transport, 2 runs (20 atoms, 24 bands): 99 s (5,120 irreducible k-points) and 16 min (14,182 irreducible k-points) on 32 vCPUs.", "Together these used 94 vCPU-hours."]}}